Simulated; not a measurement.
{"formula": "RbOs2O6", "space_group": "Fd-3m", "property": "sound speeds, the Debye temperature, and rough estimates of the thermal conductivity", "method": {"name": "Christoffel's equation for sound, starting from the crystal as relaxed in rVV10", "program": "VASP 6.6.1", "run_in": "rVV10", "by_quantity": ["Debye temperature, longitudinal speed of sound, transverse speed of sound: rVV10, from the elastic constants"], "in_general": "The elastic constants, from strained cells in the ground state's own method, give the speeds and the Debye temperature. Cahill's model gives the conductivity of a glass, and Slack's formula a rough one for the crystal, with no scattering calculated and the anharmonicity guessed from Poisson's ratio. In our test on 51 measured crystals, with r²SCAN's elastic constants, Slack's was typically off by a factor of 2.6, either way. The ground state's own program gives the stresses. Our own scripts fit the elastic constants to them, and apply the published formulas."}, "values": {"longitudinal_sound_speed_of_a_polycrystal_in_km/s": 5.78, "shear_sound_speed_of_a_polycrystal_in_km/s": 3.35, "Debye_mean_of_the_sound_speeds_in_km/s": 3.72, "highest_sound_speed_in_any_direction_in_km/s": 5.95, "lowest_sound_speed_in_any_direction_in_km/s": 3.06, "acoustic_impedance_of_a_polycrystal_in_MRayl": 40.1, "Debye_temperature_from_the_elastic_constants_in_K": 449, "least_lattice_thermal_conductivity_at_300_K_by_Cahill's_model_in_W/(m_K)": 1.0, "lattice_thermal_conductivity_at_300_K_by_Slack's_formula_in_W/(m_K)": null}, "structure": {"origin_choice": 2, "cell": {"a": 10.248}, "sites": [["Rb", "8a", 0.125, 0.125, 0.125], ["Os", "16d", 0.5, 0.5, 0.5], ["O", "48f", 0.4337, 0.125, 0.125]], "relaxed_in": "rVV10", "starting_structure": "a measured one from the Crystallography Open Database"}, "notes_on_the_results": {"notes": ["Sound, from the elastic constants by VASP's rVV10: in a polycrystal 5.78 km/s lengthwise and 3.35 in shear, from a bulk modulus of 128 GPa, a shear modulus of 78.0 GPa and a density of 6.94 g/cm³. Its acoustic impedance is 40.1 MRayl.", "The three waves' speeds in km/s are 5.56, 3.57 and 3.57 along a. Over all directions they range from 3.06 to 5.95.", "Debye temperature: 449 K, from a mean speed of 3.72 km/s, which is over the single crystal's directions and weights the slowest waves most.", "Cahill's model gives 1.00 W/(m K) at 300 K for the conductivity that its lattice would have as a glass, which is roughly the least that it could have.", "In rVV10 it is a metal, whose electrons carry and scatter heat, so Slack's estimate is left out."]}, "run_times": {"this_calculation": ["The learned potential PET-OMat, finite-difference Hessian to precondition DFT's relaxation, 2 runs (18 atoms): 10 to 11 s each on 4 vCPUs (AMD EPYC).", "VASP, rVV10 relaxation in a fixed cell for the elastic constants, 2 runs (18 atoms, 8×8×8 k-mesh, 4 steps): 16 min each on 32 vCPUs (AMD EPYC).", "Together these used 17 vCPU-hours."]}}